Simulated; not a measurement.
{"formula": "Ti4Sn2N", "space_group": "I4/mmm", "property": "plasma frequency and Fermi velocity", "method": {"name": "r²SCAN", "program": "The DFT code and BoltzTraP2 26.3.1", "known_error": "In our tests on 28 metals, its plasma frequencies missed the measured ones by 13% in the median and were mostly too high, most of all in the magnets Fe and FeSn, at 1.7 and 2.6 times the measured."}, "notes": ["BoltzTraP2 interpolated the bands from 161 irreducible k-points. The sums over the Fermi surface are at 300 K, without spin–orbit coupling. The plasma frequency is Drude's, unscreened. All electrons are taken to have one mean free path λ, which isn't calculated. Correlations that make electrons heavier are left out."], "structure": {"cell": {"a": 4.09, "c": 14.216}, "sites": [["Ti", "4c", 0, 0.5, 0], ["Ti", "4e", 0, 0, 0.1481], ["Sn", "4e", 0, 0, 0.349], ["N", "2a", 0, 0, 0]], "relaxed_in": "r²SCAN", "starting_structure": "a calculated one from the Alexandria database"}, "values": {"plasma_frequency_eV": 2.72, "rms_fermi_velocity_1e5_m_per_s": 2.51, "resistivity_times_mean_free_path_1e-16_ohm_m2": 18.4, "lowest_plasma_frequency_eV": 2.6, "highest_plasma_frequency_eV": 2.77, "resistivity_times_mean_free_path_along_best_axis_1e-16_ohm_m2": 18.0, "resistivity_times_mean_free_path_along_worst_axis_1e-16_ohm_m2": 19.3}, "ground_state": {"method": "r²SCAN", "program": "dft", "energy_above_hull_meV_per_atom": 58, "magnetic_order": "none"}, "notes_on_the_results": {"notes": ["The plasma frequency is 2.77 eV in the ab plane and 2.60 along c, with a root mean square of 2.72. On their own k-mesh, these sums have 0.76 states per eV and atom at the Fermi level.", "The resistivity times λ is 18.0 × 10⁻¹⁶ Ω m² in the ab plane and 19.3 along c, with a harmonic mean of 18.4."]}, "run_times": {"this_property": ["r²SCAN single point with band energies, 2 runs (7 atoms, 400 k-points): 8 s (bands at 87 k-points) and 15 s (bands at 161 k-points) on 4 vCPUs (AMD EPYC).", "r²SCAN single point with band energies (7 atoms, 400 k-points, bands at 320 k-points): 12 s on 16 vCPUs (AMD EPYC).", "BoltzTraP2, band interpolation and Boltzmann transport, 2 runs (7 atoms, 6 bands): 3 s (161 irreducible k-points) and 4 s (87 irreducible k-points) on 4 vCPUs (AMD EPYC).", "Together these used 5.2 vCPU-minutes."]}}